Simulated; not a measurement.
{"material": "amorphous Hf₅₅La₃₆Si₉ oxide", "family": "amorphous high-κ oxides", "design": {"base": "Hf", "second": "Si", "second_percent": 9, "third": "La", "third_percent": 36, "fourth": null, "fourth_percent": 0, "nitrogen": 0}, "nominal_atomic_percent": {"Hf": 19.5, "La": 12.77, "O": 64.54, "Si": 3.19}, "method": "The learned potential PET-MAD-S 1.6 cooled 6 melts of about 100 atoms (starting temperature 4400 to 4500 K) at 97 to 99 K/ps, with its pressure corrected to DFT's, to 45% of their starting temperature, and then to 300 K in a few ps. r²SCAN+rVV10 then relaxed each glass's atoms and volume at 0 K. Springs kept the hot anions from pairing. So fast a quench leaves more disorder than a real glass has, and the composition may really crystallise or unmix. VASP then calculated the cells in r²SCAN+rVV10 at one k-point, without spin. A cell counts as relaxed if no force is over 0.15 eV/Å. A learned potential proposes how the ions follow a strain or a field, and directions in which it slides are pinned. That can leave one cell's modulus a fifth too high. The moduli are Voigt's averages, an upper bound. Neighbours are counted within 1.32 times the cation's usual distance to its three nearest anions, and their means are over the cations. The mean bond length averages each kind of bond's median. The formation energy is from the elements' crystals and molecules, whose runs had their own cutoff and k-meshes, with no correction. The electrons' responses are plain r²SCAN's. The spectrum is of independent electrons on a finer mesh, with the empty bands raised by HSE06's shift. Tauc's line is fitted where α is 30,000 to 200,000 per cm, and no gap is given where it ends well below the cells' lowest transitions. The index is at 633 nm, from ε∞ in a finite field, with that spectrum's dispersion.", "check_against_measurements": {"summary": "Against measurements on dense films and bulk glasses of oxides and oxynitrides, this method's mean error, and its root-mean-square error in a change, were: density 1% low and 5% (45 cases); Young's modulus 18% low and 21% (29 cases); index 1% high and 3% (34 cases); dielectric constant κ 3% low and 37% (76 cases); Tauc gap 13% low and 23% (31 cases, and 1 with no value). Over amorphous materials of all sorts, they were 1% high and 2% for 50 bond lengths, and 1% high and 13% for 53 coordination numbers. No formation energy or thermal conductivity was compared.", "properties": {"density": {"bar": "met", "least_change_taken_as_resolved": "12%"}, "Young's modulus": {"bar": "missed, with an error in a change of 21% (23% among films), against a bar of 11% and 64% for predicting no change", "least_change_taken_as_resolved": "26%"}, "refractive index": {"bar": "missed, with an error in a change of 4.1% among films, against a bar of 3.5% and 19% for predicting no change", "least_change_taken_as_resolved": "7%"}, "dielectric constant κ": {"bar": "missed, with an error in a change of 37% (45% among films), against a bar of 15% and 90% for predicting no change", "least_change_taken_as_resolved": "57%"}, "Tauc gap": {"bar": "missed, with an error in a change of 23%, against a bar of 9% and 39% for predicting no change", "least_change_taken_as_resolved": "26%"}, "mean bond length": {"bar": "missed, with an error in a change of 2.7% among films, against a bar of 2% and 22% for predicting no change", "least_change_taken_as_resolved": "4%"}, "mean coordination number": {"bar": "missed, with an error in a change of 13% (15% among films), against a bar of 10% and 69% for predicting no change", "least_change_taken_as_resolved": "17%"}}}, "known_limit": "In the comparison with measurements, five of nine films with much La or Zr had a calculated κ of 1.6 to 1.8 times the measured one, though two of LaLuO₃ had a third too little. So a rise in κ that comes from adding either may not be real.", "density_g_per_cm3": {"mean": 7.597, "standard_error": 0.06, "cells": 6}, "youngs_modulus_gpa": {"mean": 108.038, "standard_error": 1.984, "cells": 6}, "refractive_index": {"mean": 2.016, "standard_error": 0.01, "cells": 4}, "static_dielectric_constant": {"mean": 19.72, "standard_error": 0.745, "cells": 4}, "tauc_gap_ev": {"mean": 5.61, "standard_error": 0.024, "cells": 4}, "mean_coordination": {"mean": 6.368, "standard_error": 0.034, "cells": 6}, "mean_bond_length_angstrom": {"mean": 2.244, "standard_error": 0.003, "cells": 6}, "formation_energy_ev_per_atom": {"mean": -3.7, "standard_error": 0.009, "cells": 6}, "reuss_lower_bound_on_youngs_modulus_gpa": 86.737, "neighbours": {"Hf": {"O": {"number": 6.051, "median_distance_angstrom": 2.095}}, "La": {"O": {"number": 7.447, "median_distance_angstrom": 2.513}}, "O": {"Hf": {"number": 1.834, "median_distance_angstrom": 2.095}, "La": {"number": 1.466, "median_distance_angstrom": 2.513}, "Si": {"number": 0.197, "median_distance_angstrom": 1.634}}, "Si": {"O": {"number": 4.0, "median_distance_angstrom": 1.634}}}, "spectrum": {"note": "Near and below the gap it includes the defect states that so fast a quench leaves.", "photon_energy_ev": [4.6, 5.1, 5.6, 6.1, 6.6, 7.1, 7.6, 8.1, 8.6], "epsilon_2": [0.0, 0.0, 0.026, 0.373, 1.444, 3.022, 4.188, 4.572, 4.737]}, "notes_on_the_results": {"remarks": ["HSE06's highest filled and lowest empty levels at Γ, which may be a defect's, lie 5.38, 5.45, 5.49, 5.53 eV apart in the cells. It puts the six levels on each side of the gap 1.14 eV further apart, on average, than r²SCAN does.", "Tauc's line is fitted to the cells' mean r²SCAN spectrum of independent electrons, raised by that much, where α is 30,000 to 200,000 cm⁻¹. α first reaches 10,000 cm⁻¹ at 5.80 eV and 100,000 cm⁻¹ at 6.35 eV.", "The cells' own indices are 1.988, 2.032, 2.028, 2.015, and those cells' mean density is 7.564 g/cm³."]}, "run_times": ["melt and quench on the learned potential PET-MAD-S 1.6 (with VASP's single points, to correct its pressure), 6 runs (96 to 104 atoms): 3,514 to 8,204 s each on 4 vCPUs (AMD EPYC, Intel Xeon).", "r²SCAN+rVV10 relaxation in VASP, 6 runs (96 to 104 atoms): 455 to 2,684 s each on 16 vCPUs (AMD EPYC).", "r²SCAN response to a field in VASP, 4 runs (96 to 104 atoms): 1,326 to 2,644 s each on 16 vCPUs (AMD EPYC, Intel Xeon).", "r²SCAN+rVV10 force constants in VASP, 4 runs (96 to 104 atoms): 933 to 1,896 s each on 16 vCPUs (AMD EPYC, Intel Xeon).", "r²SCAN+rVV10 elastic constants in VASP, 6 runs (96 to 104 atoms): 1,848 to 3,546 s each on 16 vCPUs (AMD EPYC, Intel Xeon).", "HSE06 levels in VASP, 4 runs (96 to 104 atoms): 407 to 767 s each on 16 vCPUs (AMD EPYC).", "r²SCAN optical spectrum in VASP, 4 runs (96 to 104 atoms): 986 to 3,045 s each on 16 vCPUs (AMD EPYC)."]}